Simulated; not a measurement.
{"material": "amorphous Ga₂₂S₃₀Se₂₇Te₂₁", "nominal_atomic_percent": {"Ga": 22.0, "S": 30.0, "Se": 27.0, "Te": 21.0}, "how_its_cells_were_made": "A learned potential (a NEP) cooled 6 melts of about 100 atoms (starting temperature 1200 K) at 0.7 K/ps, under 0.3 GPa, and another, PET-MAD, annealed them. VASP, in r²SCAN+rVV10 without spin, then relaxed each glass's atoms and volume at 0 K. The melts were cooled under a load, which was chosen to bring six trial glasses near their measured densities. So fast a quench leaves more disorder than a real glass has, and the composition may really crystallise or unmix.", "cell": "Number 6 of 6. One cell's values scatter about the glass's.", "atoms_in_the_cell": {"Ga": 22, "S": 30, "Se": 27, "Te": 21}, "structure": {"method": "A learned potential's quench, last relaxed in r²SCAN+rVV10 by our DFT code.", "cubic_cell_side_angstrom": 14.034, "positions_angstrom": {"Ga": [[6.95, 0.84, 12.05], [12.06, 1.45, 3.64], [8.55, 0.84, 8.69], [13.02, 1.65, 13.92], [9.0, 6.47, 10.41], [1.12, 13.93, 2.51], [5.54, 4.3, 11.55], [7.35, 12.44, 0.75], [6.48, 12.98, 6.25], [3.99, 9.12, 10.51], [2.8, 13.06, 5.98], [8.26, 4.47, 7.7], [3.65, 11.77, 1.71], [11.26, 2.31, 6.95], [10.4, 3.41, 10.41], [2.53, 5.98, 11.22], [9.44, 1.24, 0.89], [11.69, 12.63, 1.88], [5.31, 6.12, 8.87], [4.4, 12.02, 12.36], [0.72, 11.28, 3.83], [5.79, 12.29, 9.75]], "S": [[9.58, 3.59, 5.97], [2.77, 10.51, 3.39], [8.35, 3.01, 9.47], [7.1, 1.02, 6.95], [9.4, 6.36, 8.2], [0.39, 0.56, 12.29], [10.9, 1.44, 11.4], [6.7, 6.1, 10.69], [0.86, 13.39, 4.77], [5.81, 13.51, 13.5], [5.07, 4.99, 13.66], [9.03, 8.48, 2.96], [11.35, 0.09, 0.12], [3.07, 10.94, 13.75], [3.76, 4.68, 9.86], [11.9, 3.84, 8.66], [10.25, 5.17, 11.72], [8.13, 14.03, 2.17], [8.05, 12.14, 4.79], [5.78, 10.45, 11.24], [4.75, 13.65, 4.86], [11.44, 10.38, 9.21], [7.8, 13.47, 10.38], [2.81, 0.75, 7.52], [10.66, 0.34, 7.93], [6.09, 11.39, 7.74], [12.94, 2.32, 5.51], [11.43, 13.38, 3.94], [3.87, 13.19, 10.5], [3.61, 7.64, 12.21]], "Se": [[14.01, 11.95, 1.57], [8.9, 7.29, 1.07], [8.51, 2.35, 13.05], [0.85, 7.44, 8.15], [5.33, 9.18, 4.92], [2.59, 10.87, 6.88], [10.25, 2.83, 2.64], [8.42, 6.87, 4.46], [2.45, 2.66, 4.15], [4.1, 5.9, 3.09], [4.41, 8.22, 8.33], [9.04, 8.62, 11.51], [0.37, 6.07, 10.05], [1.77, 10.14, 10.71], [2.24, 1.8, 11.89], [13.78, 9.78, 5.38], [12.5, 5.59, 5.99], [11.1, 6.82, 0.56], [10.41, 10.7, 1.19], [13.98, 1.96, 2.11], [5.25, 2.07, 10.97], [9.05, 11.5, 13.47], [5.98, 11.24, 2.33], [0.39, 6.01, 2.58], [6.14, 5.04, 6.87], [0.41, 8.08, 13.19], [3.28, 0.12, 1.72]], "Te": [[1.94, 4.25, 6.1], [12.04, 6.35, 3.51], [12.39, 7.51, 7.59], [1.78, 4.13, 13.25], [11.69, 9.13, 4.13], [0.94, 11.43, 8.71], [11.98, 8.49, 12.48], [5.49, 8.61, 2.48], [8.58, 1.81, 4.55], [5.04, 2.95, 0.98], [1.03, 8.27, 1.62], [7.46, 8.35, 6.3], [9.02, 10.08, 9.43], [4.11, 2.05, 6.0], [13.06, 4.13, 13.06], [12.14, 11.17, 11.34], [12.77, 0.54, 10.14], [9.29, 10.69, 6.14], [6.04, 4.04, 3.27], [3.34, 6.63, 5.4], [0.07, 3.22, 9.49]]}}, "density": {"method": "The volume that VASP's r²SCAN+rVV10 gave after the learned potential's quench.", "known_error": "It was about 4% under the measured density in 32 chalcogenide glasses and films.", "g_per_cm3": 4.39}, "thermal_conductivity": {"method": "Calculated by the harmonic theory of Allen and Feldman, in r²SCAN+rVV10 without spin, by our plane-wave PAW DFT code. That relaxed the cell's atoms again at its volume, to 0.003 eV/Å, and found its force constants by perturbation theory, at 420 eV and Γ. They were interpolated to 4×4×4 wavevectors. The long-ranged forces of the Born charges are left out in this cell, where the filled and empty levels at that k-point, which may be a defect's, lie within 0.5 eV, and the levels there are smeared by 0.05 eV. A mode's diffusivity sums its couplings to the others by the heat flux, and we gave that sum's delta function a Gaussian's standard deviation of 0.43 meV, which is four spacings of the lower half of the modes. The modes have Bose–Einstein statistics, and the structure is frozen at every temperature. Anharmonicity, the long free paths of sound waves, any electrons' heat and a film's interfaces are left out.", "known_error": "It usually reads low, and it failed its check on changes. For about 35 chalcogenide glasses and films at room temperature, it gave a median of about 0.75 of the measured value, and 0.6 to 1.15 for eight in ten. Most bulk selenides read about 0.7, as did Ge₂Sb₂Te₅, the best-measured film, while one laboratory's films and two Te-rich glasses mostly read high. It followed the changes among bulk Ge–Ga–Se glasses, but among like tellurides it did worse than assuming none. Other temperatures are unchecked, and many such glasses soften or crystallise below 600 K.", "at_300_k_w_per_m_k": 0.176, "along_x_y_and_z_at_300_k_w_per_m_k": [0.178, 0.151, 0.199], "by_temperature_w_per_m_k": {"100 K": 0.156, "150 K": 0.167, "200 K": 0.172, "250 K": 0.174, "300 K": 0.176, "400 K": 0.177, "500 K": 0.178, "600 K": 0.179}}, "run_times": ["r²SCAN+rVV10 relaxation, perturbation theory and Allen–Feldman sums in our DFT code (100 atoms): 2,992 s on 16 vCPUs (AMD EPYC)."]}